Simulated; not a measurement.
{"material": "amorphous Hf₃₀Zr₂₅Ti₂₃Al₂₂ oxide", "nominal_atomic_percent": {"Al": 7.61, "Hf": 10.38, "O": 65.4, "Ti": 7.96, "Zr": 8.65}, "how_its_cells_were_made": "The learned potential PET-MAD-S 1.6 cooled 6 melts of about 100 atoms (starting temperature 4000 to 4500 K) at 88 to 99 K/ps, with its pressure corrected to DFT's, to 45% of their starting temperature, and then to 300 K in a few ps. VASP, in r²SCAN+rVV10 without spin, then relaxed each glass's atoms and volume at 0 K. Springs kept the hot anions from pairing. So fast a quench leaves more disorder than a real glass has, and the composition may really crystallise or unmix.", "cell": "Number 4 of 5. One cell's values scatter about the glass's.", "atoms_in_the_cell": {"Al": 8, "Hf": 10, "O": 64, "Ti": 8, "Zr": 8}, "structure": {"method": "A learned potential's quench, last relaxed in r²SCAN+rVV10 by our DFT code.", "cubic_cell_side_angstrom": 10.514, "positions_angstrom": {"Al": [[7.99, 8.45, 0.88], [4.47, 10.2, 3.61], [6.43, 6.36, 7.09], [6.47, 7.79, 4.46], [6.57, 7.21, 9.62], [1.63, 6.74, 7.47], [7.07, 0.84, 2.03], [10.17, 0.96, 6.66]], "Hf": [[1.91, 9.98, 8.2], [7.36, 3.06, 7.03], [9.17, 2.78, 3.11], [10.42, 4.42, 6.25], [10.45, 6.29, 3.08], [1.59, 0.23, 4.31], [2.54, 2.6, 7.17], [7.02, 5.05, 1.81], [2.87, 0.42, 0.62], [5.33, 1.21, 9.2]], "O": [[5.17, 8.47, 3.44], [6.32, 4.09, 3.66], [10.42, 0.01, 8.12], [9.39, 9.48, 0.14], [3.6, 9.79, 1.99], [4.5, 1.8, 0.51], [0.38, 4.33, 9.36], [7.72, 9.06, 4.73], [0.81, 4.65, 1.94], [8.85, 4.86, 2.81], [0.45, 2.52, 6.58], [7.56, 9.63, 2.09], [5.46, 7.42, 5.97], [5.64, 0.95, 3.04], [3.05, 4.35, 10.1], [9.37, 7.78, 2.01], [1.42, 7.41, 2.04], [1.85, 1.63, 8.98], [2.11, 0.66, 6.46], [0.59, 2.26, 3.7], [10.24, 10.46, 5.21], [6.45, 4.74, 6.3], [8.2, 4.52, 0.07], [6.79, 2.81, 8.94], [8.91, 4.2, 7.6], [3.62, 3.47, 5.49], [7.09, 0.91, 0.14], [7.01, 6.45, 3.44], [7.68, 6.53, 8.42], [3.51, 8.95, 7.45], [9.28, 1.81, 9.41], [7.36, 2.76, 1.81], [3.32, 1.19, 3.93], [4.32, 2.32, 7.95], [7.13, 6.83, 0.75], [2.79, 6.82, 6.12], [9.72, 2.47, 1.2], [8.37, 1.0, 3.4], [6.24, 1.95, 5.66], [8.44, 1.3, 6.85], [1.9, 4.65, 6.97], [7.13, 8.84, 9.83], [5.25, 6.47, 8.66], [3.78, 10.42, 9.45], [0.94, 8.4, 7.2], [8.68, 3.51, 5.1], [6.46, 0.09, 8.02], [2.81, 9.1, 4.37], [0.6, 10.16, 2.63], [8.39, 9.16, 7.22], [7.74, 6.78, 5.86], [1.53, 9.58, 10.32], [2.4, 6.84, 9.02], [3.61, 3.65, 2.71], [10.4, 6.23, 7.36], [9.64, 5.82, 4.94], [2.0, 2.24, 1.21], [10.33, 7.07, 10.12], [5.07, 10.04, 5.39], [10.37, 8.03, 4.33], [3.67, 6.15, 3.78], [5.4, 4.58, 0.73], [1.34, 4.82, 4.37], [4.08, 7.04, 0.74]], "Ti": [[0.35, 8.38, 0.66], [3.98, 3.51, 0.88], [3.75, 6.06, 9.78], [2.95, 5.23, 5.15], [7.72, 5.22, 4.73], [1.72, 3.42, 2.8], [3.9, 8.48, 5.87], [8.01, 2.62, 10.49]], "Zr": [[9.34, 5.55, 9.2], [0.55, 2.64, 10.18], [5.02, 2.62, 4.18], [3.45, 7.7, 2.5], [8.47, 10.31, 8.97], [6.95, 10.49, 6.07], [9.6, 7.9, 6.2], [9.29, 9.6, 3.34]]}}, "density": {"method": "The volume that VASP's r²SCAN+rVV10 gave after the learned potential's quench.", "known_error": "It was 4% from the measured density (root mean square) in 45 oxide glasses and dense films.", "g_per_cm3": 5.91}, "thermal_conductivity": {"method": "Calculated by the harmonic theory of Allen and Feldman, in r²SCAN+rVV10 without spin, by our plane-wave PAW DFT code. That relaxed the cell's atoms again at its volume, to 0.003 eV/Å, and found its force constants by perturbation theory, at 500 eV and Γ. They were interpolated to 4×4×4 wavevectors, with the long-ranged forces of the Born charges. A mode's diffusivity sums its couplings to the others by the heat flux, and we gave that sum's delta function a Gaussian's standard deviation of 1.3 meV, which is four spacings of the lower half of the modes. The modes have Bose–Einstein statistics, and the structure is frozen at every temperature. Anharmonicity, the long free paths of sound waves, any electrons' heat and a film's interfaces are left out.", "known_error": "It usually reads low, and it failed its check on films. For about 55 bulk oxide glasses at room temperature, it gave a median 0.8 of the measured value, and 0.65 to 1.1 for eight in ten. About a quarter of those were measured as diffusivities, which we multiplied by our own heat capacities. For 19 oxide and nitride films the median was 0.8 too, but that range was 0.5 to 1.6, and it predicted the changes between one laboratory's films no better than assuming none. In–Zn and In–Ga–Zn oxides read 0.45 to 0.75, and no oxide of Hf or Zr could be checked. Other temperatures are nearly unchecked, and the cold values can be much lower still, as Si₃N₄'s was at 100 K.", "at_300_k_w_per_m_k": 0.925, "along_x_y_and_z_at_300_k_w_per_m_k": [0.9, 0.939, 0.936], "by_temperature_w_per_m_k": {"100 K": 0.412, "150 K": 0.599, "200 K": 0.742, "250 K": 0.848, "300 K": 0.925, "400 K": 1.02, "500 K": 1.08, "600 K": 1.12}}, "dielectric_response": {"method": "Perturbation theory in r²SCAN+rVV10 by our DFT code, on a shifted 2×2×2 mesh, with the ions' part from the harmonic modes at Γ. One soft mode can dominate that part in a cell.", "known_error": "These weren't themselves checked against measurements. In 356 oxide cells both constants were a median 2% above those of a method in VASP, whose static constant erred by about 25% against measured oxides. That one was 1.6 to 1.8 times too high for five of nine films with much La or Zr, and only 0.4 to 0.6 of the four highest measured constants, those of Nb₂O₅, SrTa₂O₆, LaLuO₃ and a bismuth borate.", "electronic_dielectric_constant": 4.31, "static_dielectric_constant": 19.3, "mean_born_charges_e": {"Al": 3.05, "Hf": 5.14, "O": -2.39, "Ti": 4.42, "Zr": 5.27}}, "notes_on_the_results": {"remarks": ["One melt gave no relaxation. The relaxation stalled."]}, "run_times": ["r²SCAN+rVV10 relaxation, perturbation theory with a field and Allen–Feldman sums in our DFT code (98 atoms): 640 s on 16 vCPUs (AMD EPYC)."]}